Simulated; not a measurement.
{"formula": "Ba2LaZrO6", "space_group": "C2/m", "property": "magnetic moments under pressure", "method": {"name": "r²SCAN, from cells of slightly less and more volume with the shape and atoms relaxed, at 0 K", "program": "dft", "known_error": "In our tests of r²SCAN on three strongly magnetic metals, the net moment's fall with pressure was within 12% of the measured one in two of them, but three times too small in YFe₂, and in 29 crystals whose d ln m/d ln V was 1 or more, another meta-GGA found no magnetic order in half, and typically differed by a factor of two in the rest."}, "notes": ["The remaining notes are on the crystal's structure and ground state.", "r²SCAN can give a metal moments that are too large, or that the real one lacks, and can choose the wrong order."], "caution": "The crystal's structure or ground state is in some doubt; see the notes after the results.", "values": {"log_moment_slope_with_log_volume": 0.48, "hydrostatic_bulk_modulus_GPa": 103}, "structure": {"cell": {"a": 10.673, "b": 6.163, "c": 6.241, "beta": 124.95}, "sites": [["Ba", "4i", 0.2476, 0, 0.7375], ["La", "2a", 0, 0, 0], ["Zr", "2d", 0, 0.5, 0.5], ["O", "4i", 0.2671, 0, 0.1851], ["O", "8j", 0.0471, 0.2619, 0.3147]], "relaxed_in": "r²SCAN", "starting_structure": "a calculated one from the Alexandria database"}, "ground_state": {"method": "r²SCAN", "program": "dft", "energy_above_hull_meV_per_atom": 127, "magnetic_order": "ferromagnetic"}, "notes_on_the_results": {"notes": ["With 2% less and more volume (steps of 0.02 in ln V), and the shape and atoms relaxed, in the same magnetic order, the pressure changes by +2.18 and −1.93 GPa, which is a bulk modulus of 103 GPa. Each 1% of volume changes a by 0.34%, b by 0.35% and c by 0.21%, and the angles too.", "The integral of the spin density's size, which is 0.12 μB per atom, changes by −0.81% when squeezed and by +1.12% when stretched, so d ln m/d ln V is 0.48. The net moment doesn't change.", "The remaining notes are on the crystal's structure and ground state.", "The crystal's carriers and moments are those of holes in its anions' p bands. A functional without exact exchange spreads such holes too far, and so can a hybrid on the same symmetric structure. A real crystal would probably trap them, on single anions or in bonds between two, and not be a magnetic metal."]}, "run_times": {"this_property": ["r²SCAN relaxation in a fixed cell, 7 runs (10 atoms, 8×8×8 k-mesh, spin-polarised): from 25 s (3 steps) to 1.7 min (4 steps) on 16 vCPUs, summing to 5.8 min."]}}